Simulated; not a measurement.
{"formula": "Y4MgV3O12", "space_group": "P-1", "property": "a calculation that gave no result", "of": {"calculation": "a slab", "settings": {"faces": 3, "most_electrons": 3000, "hybrid_electrons": 1200, "states": true, "thickness": 12, "hybrid": true}, "face": "(0 0 1)", "cut": "1 of 2"}, "method": {"name": "a slab, for the crystal as relaxed in r²SCAN+U (U = 1 eV on V)", "program": "dft"}, "notes": ["The remaining notes are on the crystal's structure and ground state.", "In our tests on oxides, the gap in r²SCAN with a U missed measured ones by 0.5 eV on average, and was about as often too wide as too narrow.", "r²SCAN+U can choose the wrong magnetic order, or give one to a crystal that really has none."], "caution": "Some of these results are doubtful; see the notes after them.", "structure": {"cell": {"a": 5.261, "b": 5.584, "c": 7.62, "alpha": 90.12, "beta": 89.83, "gamma": 91.22}, "sites": [["Y", "2i", 0.0254, 0.5736, 0.7508], ["Y", "2i", 0.4916, 0.0635, 0.7498], ["Mg", "1a", 0, 0, 0], ["V", "1b", 0, 0, 0.5], ["V", "1e", 0.5, 0.5, 0], ["V", "1h", 0.5, 0.5, 0.5], ["O", "2i", 0.1065, 0.0422, 0.2535], ["O", "2i", 0.1916, 0.3038, 0.558], ["O", "2i", 0.2088, 0.3161, 0.9464], ["O", "2i", 0.3145, 0.7988, 0.556], ["O", "2i", 0.3158, 0.7968, 0.943], ["O", "2i", 0.3841, 0.5414, 0.2451]], "relaxed_in": "r²SCAN+U (U = 1 eV on V)", "starting_structure": "a guess, made by putting other elements into another crystal's structure, and relaxing or resizing it with learned potentials"}, "ground_state": {"method": "r²SCAN+U", "program": "dft", "energy_above_hull_meV_per_atom": 1, "magnetic_order": "antiferromagnetic"}, "notes_on_the_results": {"notes": ["Those differ slightly, which adds to the error of any difference between the runs, and can by itself fail a check.", "The slab of (0 0 1) gave no values. A run needed more time or memory than it was given."]}, "run_times": {"this_calculation": ["The learned potential PET-OMat, first guess at the structure, which DFT may not use (40 atoms): 9 s on 4 vCPUs (AMD EPYC).", "The learned potential PET-OMat, screening and relaxations of candidate slabs, 5 runs: from 1.7 min (at most 96 atoms, 1 face) to 12 min (at most 200 atoms, 8 faces) on 16 vCPUs (AMD EPYC), summing to 23 min.", "r²SCAN+U relaxation in a fixed cell, 8 runs (spin-polarised): from 4.7 min (40 atoms, 84 k-points, 6 steps) to 29 min (80 atoms, 20 k-points, cell with vacuum, 12 steps) on 16 vCPUs, summing to 93 min.", "r²SCAN+U single point, 17 runs (spin-polarised): from 47 s (40 atoms, 84 k-points) to 53 min (120 atoms, 16 k-points, cell with vacuum) on 16 vCPUs (Intel Xeon), summing to 3.5 h.", "r²SCAN+U single point, 2 runs (120 atoms, spin-polarised, cell with vacuum): 37 min (48 k-points) and 39 min (40 k-points) on 32 vCPUs (Intel Xeon).", "r²SCAN+U single point, out of memory (120 atoms, 56 k-points, spin-polarised, cell with vacuum): 7 s on 32 vCPUs (Intel Xeon).", "r²SCAN+U single point with band energies, 3 runs (spin-polarised): from 23 s (40 atoms, 16 k-points, bands at 1 k-point) to 10 min (120 atoms, 16 k-points, bands at 20 k-points, cell with vacuum) on 16 vCPUs (Intel Xeon), summing to 11 min.", "HSE06 single point (40 atoms, 16 k-points, spin-polarised): 1.8 min on 16 vCPUs (AMD EPYC).", "HSE06 single point, with its SCF unconverged (80 atoms, 9 k-points, spin-polarised, cell with vacuum): 21 min on 32 vCPUs (Intel Xeon).", "HSE06 single point (80 atoms, 9 k-points, spin-polarised, cell with vacuum): 3.8 h on 32 vCPUs (Intel Xeon).", "r²SCAN+U relaxation in a fixed cell (80 atoms, 6 k-points, spin-polarised, cell with vacuum, 11 steps): 98 min on 16 vCPUs (Intel Xeon).", "Together these used 290 vCPU-hours."]}}